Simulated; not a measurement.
{"formula": "Ba6SbSe4", "space_group": "Cmcm", "property": "core-level shift in X-ray photoemission", "of": {"line": "Ba 3d", "reference": "barium, in space group 229"}, "method": {"name": "r²SCAN without spin–orbit coupling, with a core electron lifted to the Fermi level on one atom in a supercell of 110 atoms, and the valence electrons relaxed (ΔSCF). Our own script subtracts the reference crystal's result", "program": "VASP 6.6.1", "known_error": "Our only tests on magnets were ten lines of Fe, Co, Ni, NiO, Co₃Sn₂S₂, CuBi₂O₄ and VN (to which r²SCAN gives moments), of which divalent Cu's lay 1.5 eV below the measured one, and the others from 0.7 below to 0.4 above, while in ionic oxides without moments most lines were about 1 eV too high."}, "notes": ["The sites of Ba are numbered as the structure lists them, and a value without a site is the mean over its atoms.", "A positive shift is a higher binding energy than the reference's. The initial-state part is from the level's depth in the ground state, and the screening part is positive where the hole is screened less well than in the reference. Satellites, vibrations and surfaces are left out.", "The level's depth is from the crystal's own cell, and the screening part from two runs of the supercell with the same settings, with the hole and without. There the hole's atom is a species of its own, and the others may have softer PAW files.", "The reference was calculated at its measured structure.", "The remaining notes are on the crystal's structure and ground state.", "r²SCAN+rVV10 can give a metal moments that are too large, or that the real one lacks, and can choose the wrong order."], "caution": "The crystal's structure or ground state is in some doubt; see the notes after the results.", "structure": {"cell": {"a": 4.748, "b": 15.308, "c": 23.603}, "sites": [["Ba", "4a", 0, 0, 0], ["Ba", "4c", 0, 0.1732, 0.25], ["Ba", "8f", 0, 0.2727, 0.5858], ["Ba", "8f", 0, 0.4543, 0.1654], ["Sb", "4c", 0, 0.8403, 0.25], ["Se", "8f", 0, 0.0921, 0.1233], ["Se", "8f", 0, 0.3619, 0.0415]], "relaxed_in": "r²SCAN+rVV10", "starting_structure": "a calculated one from the Alexandria database"}, "values": {"binding_energy_from_the_fermi_level_eV": 780.77, "binding_energy_shift_eV": 0.27, "initial_state_part_eV": -0.37, "screening_part_eV": 0.63, "binding_energy_from_the_fermi_level_by_site_eV": {"Ba1": 780.86, "Ba2": 780.43, "Ba3": 781.03, "Ba4": 780.62}, "binding_energy_shift_by_site_eV": {"Ba1": 0.36, "Ba2": -0.07, "Ba3": 0.53, "Ba4": 0.12}, "initial_state_part_by_site_eV": {"Ba1": -0.45, "Ba2": -0.61, "Ba3": -0.15, "Ba4": -0.43}, "screening_part_by_site_eV": {"Ba1": 0.81, "Ba2": 0.54, "Ba3": 0.68, "Ba4": 0.55}, "counted_from": "the Fermi level", "reference_counted_from": "the Fermi level"}, "ground_state": {"method": "r²SCAN+rVV10", "program": "our DFT code", "energy_above_hull_meV_per_atom": 34, "magnetic_order": "ferromagnetic", "kind_of_order_is_decided_in_this_method": false}, "notes_on_the_results": {"notes": ["The spins were started in the crystal's ferromagnetic order. The reference, barium, is calculated with no moments allowed, so any shift includes what the moments themselves do.", "The remaining notes are on the crystal's structure and ground state.", "The magnetic order is undecided, since a rougher run with opposed spins, which are slight within the atomic spheres, ended near or below parallel spins and wasn't followed up.", "The ground state's bands, in r²SCAN+rVV10, touch or overlap only slightly, and that functional can close a real gap."]}, "run_times": {"this_property": ["VASP, r²SCAN ground state with its core levels, 2 runs: 29 s (1 atom, 15×15×15 k-mesh) and 57 min (22 atoms, 225 k-points, spin-polarised) on 16 vCPUs.", "VASP, r²SCAN ΔSCF core-level binding energy from a ground state and a core-hole run, 5 runs: from 5.8 min (27 atoms, 3×3×3 k-mesh) to 4.0 h (110 atoms, 8 k-points, spin-polarised) on 16 vCPUs (AMD EPYC), summing to 10 h.", "Together these used 177 vCPU-hours.", "Its runs, timed or not, include those on its reference."]}}